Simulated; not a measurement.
{"formula": "Cs3NaU2Se6", "space_group": "C2/m", "property": "Bader charges", "method": {"name": "r²SCAN+rVV10, with Bader's analysis of the density", "program": "our DFT code", "known_error": "In our tests on over 100 crystals, our DFT code's and VASP's mean charges of an element differed by 0.01 e in the median, and by about 0.3 e at most, in perchlorates, where our DFT code's match a calculation with all the electrons."}, "notes": ["A Bader charge is not an oxidation state: in a salt it's usually smaller, and in an alloy it also counts how the atoms share the space.", "Our own script averages the atoms' charges, and gives any maximum of the density on a bond between two like atoms of a non-metal or metalloid to those atoms.", "Electrons between the atoms, as in an electride, count as an atom's unless the density has a maximum there.", "The values leave out spin–orbit coupling.", "The remaining notes are on the crystal's structure and ground state.", "A partly filled 5f shell has several states in r²SCAN, and a calculation can end in one that is up to 0.1 eV per atom above the lowest, with another gap and another ranking of the magnetic orders.", "The ground state's moments on uranium are the spins alone, without the orbital moments that spin–orbit coupling brings. The real moments on uranium, and their order, may be quite different, or they may vanish.", "r²SCAN puts the filled 5f levels of uranium too high and the empty ones too low, which can close a gap, and then makes its magnetic order unreliable.", "The ground state's two gaps alone don't show whether spin–orbit coupling has inverted the bands.", "r²SCAN+rVV10 can give a metal moments that are too large, or that the real one lacks, and can choose the wrong order."], "caution": "The crystal's structure or ground state is in some doubt; see the notes after the results.", "values": {"mean_charges_e": {"Cs": 0.77, "Na": 0.86, "U": 1.98, "Se": -1.19}, "mean_basin_volumes_Å3": {"Cs": 37.6, "Na": 10.1, "U": 21.2, "Se": 38.4}}, "structure": {"cell": {"a": 7.426, "b": 12.859, "c": 8.635, "beta": 106.41}, "sites": [["Cs", "2a", 0, 0, 0], ["Cs", "4g", 0, 0.3447, 0], ["Na", "2d", 0, 0.5, 0.5], ["U", "4h", 0, 0.1674, 0.5], ["Se", "4i", 0.2054, 0, 0.6837], ["Se", "8j", 0.2427, 0.3204, 0.6905]], "relaxed_in": "r²SCAN+rVV10", "starting_structure": "a calculated one from the Alexandria database"}, "ground_state": {"method": "r²SCAN+rVV10", "program": "our DFT code", "energy_above_hull_meV_per_atom": 0, "magnetic_order": "ferromagnetic", "kind_of_order_is_decided_in_this_method": false}, "notes_on_the_results": {"notes": ["The remaining notes are on the crystal's structure and ground state.", "The magnetic order is undecided, since the states that were compared may fill their orbitals differently.", "The ground state's bands, in r²SCAN+rVV10, touch or overlap only slightly, and that functional can close a real gap."]}, "run_times": {"this_property": ["Our DFT code, r²SCAN+rVV10 single point with Bader charges (12 atoms, 100 k-points, spin-polarised): 48 s on 16 vCPUs (AMD EPYC)."]}}